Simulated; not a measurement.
{"formula": "LaMgRh2Ga2", "space_group": "P-3m1", "property": "orbital make-up of the electronic states", "method": {"name": "r²SCAN, with Löwdin's projections of the states", "program": "our DFT code", "known_error": "In our tests on 61 crystals, our DFT code and VASP agreed within 0.05 eV on a centre and 1 point on a share nine times in ten, but another choice of orbitals often changes a share by 10 to 60% of itself, and typically moves a centre by 0.1 eV, or by 0.3 for an early metal's d and 0.7 for a metal's p."}, "notes": ["Our DFT code projects the states on free atoms' orbitals, made orthogonal by Löwdin's method, and our own script averages over energy, so counts and shares are approximate.", "A shell's centre is the mean energy of the middle 80% of its filled states, over all its element's atoms, and its marks are the means around their 10% and 90% points. Its count includes its share of the bonds, so a formally empty shell has one too.", "Energies are from the Fermi level, and states are counted down to −12 eV, or −17 for La 5d, Ga 4s and Ga 4p. A shell may have gaps between its marks, so its centre is a mean and needn't be a level. Weight in a distant band can pull a mark far out, and the centre too.", "Densities of states are of both spins, and are converged to about 5%, except beside narrow peaks and in dips. Those at the Fermi level are averaged over about 0.1 eV, so beside a steep edge they take in its tail.", "The rest of the states lies in shells that aren't named, such as most elements' outer s, or in no orbital, as between the atoms. Most metals' empty p shells aren't projected on, so their neighbours' counts and shares take in part of that weight.", "The d shell of La is wide enough to take in part of the neighbours' states, so its weight in the filled states and at the Fermi level can be too high.", "The f shell of La is empty in the free atom, so its count is mixed in from other states, and its weight in the filled states and at the Fermi level depends much on the projection."], "values": {"filled_shells": {"La 5d": {"electrons_per_atom": 2.0, "centre_eV": -2.03, "lower_mark_eV": -5.9, "upper_mark_eV": -0.4}, "La 4f": {"electrons_per_atom": 0.1, "centre_eV": -1.56, "lower_mark_eV": -4.1, "upper_mark_eV": -0.3}, "Rh 4d": {"electrons_per_atom": 8.5, "centre_eV": -2.47, "lower_mark_eV": -4.2, "upper_mark_eV": -1.3}, "Ga 4s": {"electrons_per_atom": 1.2, "centre_eV": -6.76, "lower_mark_eV": -8.2, "upper_mark_eV": -2.6}, "Ga 4p": {"electrons_per_atom": 2.2, "centre_eV": -2.75, "lower_mark_eV": -5.1, "upper_mark_eV": -0.6}}, "states_at_the_fermi_level_per_eV_per_atom": 0.38, "mean_states_per_eV_per_atom_in_ranges_from_the_fermi_level": {"−1.5 to 0 eV": 0.57, "−0.3 to 0 eV": 0.31, "0 to 0.3 eV": 0.59, "0 to 1.5 eV": 0.57}, "shares_at_the_fermi_level_percent": {"Ga 4p": 32, "Rh 4d": 30, "La 5d": 25, "La 4f": 3, "Ga 4s": 3, "the rest": 8}, "states_at_the_fermi_level_per_eV_per_atom_of_its_element": {"La 5d": 0.57, "La 4f": 0.073, "Rh 4d": 0.34, "Ga 4s": 0.032, "Ga 4p": 0.36}}, "structure": {"cell": {"a": 4.331, "c": 7.032}, "sites": [["La", "1a", 0, 0, 0], ["Mg", "1b", 0, 0, 0.5], ["Rh", "2d", "1/3", "2/3", 0.3458], ["Ga", "2d", "1/3", "2/3", 0.7075]], "relaxed_in": "r²SCAN", "starting_structure": "a calculated one from the Alexandria database"}, "ground_state": {"method": "r²SCAN", "program": "our DFT code", "energy_above_hull_meV_per_atom": 1, "magnetic_order": "none"}, "notes_on_the_results": {"notes": ["Within 1.5 eV of the Fermi level the density of states, per eV and atom and averaged over about 0.1 eV, is highest (1.55) at the lower end of that range. Within 1.5 eV of the Fermi level it is lowest (0.30) at −0.20 eV."]}, "run_times": {"this_property": ["Our DFT code, r²SCAN single point with density of states (6 atoms, 500 k-points, 3,240-point k-mesh for the density of states): 16 s on 16 vCPUs (AMD EPYC)."]}}